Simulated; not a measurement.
{"formula": "Rb3GaSe3", "space_group": "C2/m", "property": "Bader charges", "method": {"name": "r²SCAN+rVV10, with Bader's analysis of the density", "program": "our DFT code", "known_error": "In our tests on over 100 crystals, our DFT code's and VASP's mean charges of an element differed by 0.01 e in the median, and by about 0.3 e at most, in perchlorates, where our DFT code's match a calculation with all the electrons."}, "notes": ["Sites are numbered by element in the order of the structure's list, and are given only where an element's atoms differ by 0.05 e or more.", "A Bader charge is not an oxidation state: in a salt it's usually smaller, and in an alloy it also counts how the atoms share the space.", "Our own script averages the atoms' charges, and gives any maximum of the density on a bond between two like atoms of a non-metal or metalloid to those atoms.", "The remaining notes are on the crystal's structure and ground state.", "The gap in r²SCAN+rVV10 is typically 20 to 30% too narrow, by our tests."], "structure": {"cell": {"a": 9.13, "b": 13.526, "c": 8.048, "beta": 102.56}, "sites": [["Rb", "4g", 0, 0.1756, 0], ["Rb", "4h", 0, 0.2483, 0.5], ["Rb", "4i", 0.3911, 0, 0.1495], ["Ga", "4i", 0.1666, 0, 0.6519], ["Se", "4i", 0.1033, 0, 0.3354], ["Se", "8j", 0.2088, 0.3552, 0.2236]], "relaxed_in": "r²SCAN+rVV10", "starting_structure": "a calculated one, made by putting other elements into a structure from the Materials Project or the Crystallography Open Database and relaxing it with the learned potential PET-OMat"}, "values": {"mean_charges_e": {"Rb": 0.8, "Ga": 1.05, "Se": -1.15}, "charges_of_unlike_sites_e": {"Se1": -1.07, "Se2": -1.18}, "mean_basin_volumes_Å3": {"Rb": 30.1, "Ga": 14.9, "Se": 44.2}}, "ground_state": {"method": "r²SCAN+rVV10", "program": "our DFT code", "energy_above_hull_meV_per_atom": 7, "magnetic_order": "none"}, "notes_on_the_results": {"notes": ["The basins leave out 2% of the cell, where the density is under 0.001 electrons per bohr³.", "The remaining notes are on the crystal's structure and ground state.", "The crystal lies 7 meV per atom above another structure of this formula, one built by analogy with a form of K₃GaSe₃, in space group P2_1/c."]}, "run_times": {"this_property": ["Our DFT code, r²SCAN+rVV10 single point with Bader charges (14 atoms, 96 k-points): 26 s on 16 vCPUs (Intel Xeon)."]}}